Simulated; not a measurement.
{"formula": "BaSrZn3", "space_group": "Cmcm", "property": "surface energy and work function", "of": {"face": "(0 1 0)", "termination": "Ba, with Zn at 1.37 Å beneath it as cut"}, "method": {"name": "r²SCAN+rVV10 on a slab", "program": "dft", "known_error": "In our r²SCAN tests, work functions were 0.2 eV too low on average and up to 0.7 (37 faces of 16 crystals), and five elements' mean surface energies within 21% of measurement; compounds' are untested."}, "notes": ["The surface stress is rough: in our test on one face of a metal, it went from 0.8 to 1.9 N/m with the mesh and the thickness.", "Layers, chains or molecules can stay where the learned potential left them, with forces under the limit, so the outer atoms' moves are unsure.", "The cut breaks no bond between nearest neighbours.", "The slab is bare and stoichiometric. A learned potential (PET-OMat) chose its cut and starting positions, from which r²SCAN+rVV10 relaxed it. A reconstruction may have been missed, and no other thickness was tried."], "caution": "Some of these results are doubtful; see the notes after them.", "structure": {"cell": {"a": 4.31, "b": 30.02, "c": 4.513}, "sites": [["Ba", "4c", 0, 0.1956, 0.25], ["Sr", "4c", 0, 0.9367, 0.25], ["Zn", "4c", 0, 0.3501, 0.25], ["Zn", "4c", 0, 0.5213, 0.25], ["Zn", "4c", 0, 0.607, 0.25]], "relaxed_in": "r²SCAN+rVV10", "starting_structure": "a calculated one from the Alexandria database", "slab": {"atoms": 10, "thickness_A": 15.0, "surface_cell": {"a": 4.31, "b": 4.51, "gamma": 90.0}}}, "values": {"surface_energy_J_per_m2": 0.3, "cleavage_energy_meV_per_A2": 37.8, "work_function_eV": 2.44, "tensile_surface_stress_averaged_over_directions_N_per_m": 0.5, "outer_atoms_move_out_from_slab_middle_A": {"Ba": 0.05}}, "ground_state": {"method": "r²SCAN+rVV10", "program": "dft", "energy_above_hull_meV_per_atom": 22, "magnetic_order": "none"}, "notes_on_the_results": {"notes": ["Those differ slightly, which adds to the error of any difference between the runs, and can by itself fail a check."]}, "run_times": {"this_property": ["The learned potential PET-OMat, first guess at the structure, which DFT may not use (10 atoms): 9 s on 4 vCPUs (AMD EPYC).", "The learned potential PET-OMat, screening and relaxations of candidate slabs, 3 runs (at most 112 atoms): from 68 s (1 face) to 2.5 min (15 faces) on 16 vCPUs, summing to 5.0 min.", "r²SCAN+rVV10 relaxation in a fixed cell, 5 runs (cell with vacuum): from 11 s (10 atoms, 72 k-points, 4 steps) to 3.8 min (50 atoms, 18 k-points, 5 steps) on 16 vCPUs, summing to 9.8 min.", "r²SCAN+rVV10 single point (10 atoms, 156 k-points, cell with vacuum): 25 s on 16 vCPUs (AMD EPYC).", "r²SCAN+rVV10 single point, 7 runs: from 24 s (10 atoms, 780 k-points) to 2.4 min (50 atoms, 26 k-points, cell with vacuum) on 16 vCPUs, summing to 8.7 min.", "Together these used 6.4 vCPU-hours.", "These runs were for 5 cuts of its faces together."]}}